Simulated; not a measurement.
{"formula": "LaCu2InO4", "space_group": "P-3m1", "property": "electronic permittivity and Born charges", "method": {"name": "HSE06 perturbation theory, with the ions held, on the structure from r²SCAN", "program": "dft", "known_error": "In our tests of HSE06 on 19 crystals without moments, the electronic permittivity was typically 2% from the measured one, and at worst 35% too low."}, "notes": ["The indices and the reflectance, at normal incidence, hold well below the gap and above the vibrations, and the polarisability is by Clausius and Mossotti's relation. A single permittivity is a mean over directions, and the single index and the reflectance follow from the mean electronic permittivity. The principal indices are listed lowest first, and the birefringence is their spread.", "Tensors have x along a and y in the plane of a and b, and a Born tensor is that of the atom at its site's listed position, with a row for each direction of the field. An element's sites are numbered in the structure's order.", "The structure's stability wasn't tested in HSE06.", "The remaining notes are on the crystal's structure and ground state.", "r²SCAN binds monovalent Cu in oxides too weakly against divalent Cu and the metal, by about 0.1 eV for each Cu atom in our test against measurement. So it makes Cu₂O unstable against CuO and Cu, though the real one is stable.", "r²SCAN puts Cu's and Ag's filled d levels too high, so such a compound's gap is typically 0.8 to 1.5 eV too narrow, and can close."], "caution": "Some of these results are doubtful; see the notes after them.", "structure": {"cell": {"a": 3.607, "c": 11.379}, "sites": [["La", "1a", 0, 0, 0], ["Cu", "2d", "1/3", "2/3", 0.2604], ["In", "1b", 0, 0, 0.5], ["O", "2d", "1/3", "2/3", 0.1021], ["O", "2d", "1/3", "2/3", 0.4196]], "relaxed_in": "r²SCAN", "starting_structure": "a calculated one from the Open Quantum Materials Database"}, "values": {"electronic_permittivity": 4.31, "refractive_index": 2.08, "principal_refractive_indices": [1.973, 2.127, 2.127], "birefringence": 0.154, "reflectance_below_the_gap": 0.123, "electronic_polarisability_Å3_per_formula_unit": 16.1, "electronic_permittivity_tensor": [[4.52, 0, 0], [0, 4.52, 0], [0, 0, 3.89]], "born_charges_e": [{"site": "La", "mean": 4.06, "tensor": [[4.43, 0, 0], [0, 4.43, 0], [0, 0, 3.33]]}, {"site": "Cu", "mean": 0.44, "tensor": [[-0.02, 0, 0], [0, -0.02, 0], [0, 0, 1.35]]}, {"site": "In", "mean": 3.45, "tensor": [[3.84, 0, 0], [0, 3.84, 0], [0, 0, 2.66]]}, {"site": "O1", "mean": -2.26, "tensor": [[-2.21, 0, 0], [0, -2.21, 0], [0, 0, -2.37]]}, {"site": "O2", "mean": -1.93, "tensor": [[-1.9, 0, 0], [0, -1.9, 0], [0, 0, -1.98]]}]}, "ground_state": {"method": "r²SCAN", "program": "dft", "energy_above_hull_meV_per_atom": 131, "magnetic_order": "none"}, "notes_on_the_results": {"notes": ["Where the gap without exact exchange is narrow or closed, as it is here, HSE06's electronic permittivity can be far off."]}, "run_times": {"this_property": ["HSE06 single point (8 atoms, 72 k-points): 14 s on 16 vCPUs (Intel Xeon).", "HSE06 DFPT permittivity and Born charges with their ground state (8 atoms, 72 k-points, further k-points of its own for the field's response): 64 s on 16 vCPUs (Intel Xeon).", "Together these used 21 vCPU-minutes."]}}